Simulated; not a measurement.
{"property": "adsorption energy", "adsorbate": "Hhfac", "adsorbate_name": "hexafluoroacetylacetone (enol)", "adsorbate_formula": "C5H2F6O2", "surface": "bare bixbyite Y₂O₃(111)", "series": ["Adsorption of Hhfac on bare oxides, changing the oxide", "Adsorption of Hhfac on bixbyite Y₂O₃(111), changing how the surface is ended"], "definition": "The energy of the slab with one adsorbate, less those of the relaxed clean slab and the free adsorbate, so that a negative one means binding. It has no zero-point, thermal or spin–orbit term.", "method": "Plane-wave PAW DFT, with a dipole correction and Gaussian smearing of 0.01 eV, extrapolated to none. r²SCAN+rVV10 relaxed the slabs at a cutoff of 570 eV with the Γ point. rev-vdW-DF2, RPBE-D3, HSE06-D3 and ωB97M-V are self-consistent single points on those structures, at 510 eV (570 for ωB97M-V). D3 is the dftd3 library's, with zero damping for RPBE and Becke–Johnson damping for HSE06. The free adsorbate is in a box, at Γ, relaxed from a conformer that the learned potential OrbMol chose. The DFT code's cutoffs are the middle of a smooth edge, and its single points have its search for lower electronic states. The slab's runs have no spin, and that with the adsorbate was tested for a magnetic state.", "slab": "The slab was cut from the bulk crystal, with 3 trilayers, of which the lowest is held. Its back is bare and relaxed. Its cell has 72 O and 48 Y, and one adsorbate on one side, which is 0.52 per nm².", "search": "The learned potential PET-MAD with D3 and another learned potential proposed poses from 240 starts and 48 further moves. DFT took a few steps in 13 trials, and went on to relax 6. The search was for the whole molecule, and didn't look for its reactions, whose products may lie much lower. Starts were put in contact, so a barrier may lie between the gas and a structure here.", "known_errors": "Against 25 measured energies of small molecules on bare MgO, TiO₂ and ZnO, r²SCAN+rVV10 passed our check. It missed them by 0.12 eV on average (20% of their mean), always binding too strongly, and changes between like cases by 0.08 eV (23%). The other methods' errors in the energies were 9% in rev-vdW-DF2, 17% in RPBE-D3, 24% in HSE06-D3 and 19% in ωB97M-V. None of those adsorbates had F, so this case counts as unchecked. In 76 adsorptions of molecules on silicon and, less often, its oxide and nitride, mostly weak ones, the mean differences from our values corrected to CCSD(T) were 8% (0.05 eV) for r²SCAN+rVV10, 10% for rev-vdW-DF2, 12% for ωB97M-V, 15% for RPBE-D3 and 17% for HSE06-D3. In 70 random cases, two searches that were at least as thorough as this one differed by over 0.05 eV in five (by up to 1.2 eV, or about 50%), and in a sixth only one of them found a minimum with the molecule whole. So a lower structure is missed in a few per cent or more. In 25 cases, 1.3 to 2 times the area moved the energy by 0.02 eV on average (1%), and 0.19 at most. In 27 cases on nine crystalline faces, a slab half as thick again moved it by 0.01 eV on average (1%) and 0.08 at most, but on rutile TiO₂(110) the thickness moved it by up to 0.3 eV (12%).", "adsorption_energy_eV": {"r²SCAN+rVV10": -3.23, "rev-vdW-DF2": -2.72, "RPBE-D3": -2.18, "HSE06-D3": -3.21, "ωB97M-V": -3.51}, "agreement": "The 5 functionals agree on the sign. They span 1.33 eV, or 41% of r²SCAN+rVV10's value.", "lower_product_from_another_start": {"about": "So in r²SCAN+rVV10 the whole adsorbate is at best metastable. The barrier to this wasn't calculated and may be high, and other products may lie lower.", "binding": "It is split into C5HF6O2 (bonded to the surface's Y) and H (bonded to the surface's O). Within the adsorbate 1 O–H bond opened.", "energy_from_the_same_zero_eV": {"r²SCAN+rVV10": -3.97, "rev-vdW-DF2": -3.48, "RPBE-D3": -3.22, "HSE06-D3": -3.88, "ωB97M-V": -4.12}}, "in_r²SCAN+rVV10": {"geometry": {"about": "A bond here is a distance within 0.4 Å of the sum of two covalent radii, or 0.3 Å with H.", "binding": "1 of its O is bonded to 2 Y of the surface; 1 of its O is bonded to 1 Y of the surface; 1 of its C is bonded to 1 O of the surface; 1 of its F is bonded to 1 Y of the surface. Within the adsorbate 1 O–H bond opened and 1 O–H bond formed.", "bonds_to_the_surface": {"adsorbate O (which had bonds to 1 C and 1 H) to surface Y (which had bonds to 5 O)": {"ang": [2.46, 2.69], "bond_index_ICOBI": [0.27, 0.16]}, "adsorbate O (which had bonds to 1 C) to surface Y (which had bonds to 5 O)": {"ang": [2.49], "bond_index_ICOBI": [0.23]}, "adsorbate C (which had bonds to 2 C and 1 O) to surface O (which had bonds to 3 Y)": {"ang": [1.38], "bond_index_ICOBI": [1.02]}, "adsorbate F (which had bonds to 1 C) to surface Y (which had bonds to 5 O)": {"ang": [2.57], "bond_index_ICOBI": [0.14]}}, "height_of_its_lowest_O_over_the_outermost_O_ang": 0.48, "angles_free_and_adsorbed_deg": {"at its bonded C": [[116.8, 118.9, 124.3], [106.5, 110.1, 110.3]]}, "largest_move_in_the_slab_but_for_H_ang": {"O": 0.35}, "shortest_distance_to_its_periodic_images_ang": 8.69}, "parts_of_the_energy_eV": {"straining_the_slab": 1.66, "straining_the_adsorbate": 3.55, "joining_the_two_in_those_shapes": -8.44}, "rVV10's_term_within_the_whole_eV": -0.58, "bader_charges_e": {"net_on_the_adsorbate's_atoms": -0.4, "at_its_closest_bonds_before_and_after": {"adsorbate O (which had bonds to 1 C)": [-1.15, -1.12], "adsorbate C (which had bonds to 2 C and 1 O)": [1.0, 1.09], "surface O (which had bonds to 3 Y)": [-1.44, -1.3], "adsorbate F (which had bonds to 1 C)": [-0.66, -0.68]}}, "dipole_of_the_free_adsorbate_debye": 0.79, "shift_of_the_vacuum_level_on_adsorption_eV": 0.03, "other_relaxed_structures": [{"binding": "2 of its O are each bonded to 1 Y of the surface; 1 of its C is bonded to 1 O of the surface; 1 of its F is bonded to 1 Y of the surface; 1 of its C is bonded to 1 Y of the surface.", "closest_bonds": ["adsorbate O (which had bonds to 1 C) to surface Y (which had bonds to 5 O), 2.37 Å", "adsorbate C (which had bonds to 2 C and 1 O) to surface O (which had bonds to 3 Y), 1.40 Å"], "energy_from_the_same_zero_eV": -3.12}], "structure": {"about": "In Å, from the slab's nearest atom, with z along the outward normal.", "cell_ang": [[14.966, 0.0, 0.0], [-7.483, 12.961, 0.0], [0.0, 0.0, 29.0]], "adsorbate": ["O 1.84 0.02 1.23", "C 0.41 0.27 1.28", "C 0.14 1.64 1.82", "C 0.74 2.74 1.30", "O 1.55 2.82 0.27", "C 0.47 4.09 1.93", "F -0.43 4.10 2.90", "F -0.02 4.97 0.95", "F 1.59 4.67 2.38", "C -0.17 -0.80 2.23", "F -1.50 -0.67 2.35", "F 0.09 -2.03 1.78", "F 0.36 -0.69 3.47", "H -0.55 1.75 2.64", "H 2.28 0.36 2.02"], "nearest_atoms_of_the_slab": ["O 0.00 0.00 0.00", "Y 2.13 0.87 -1.10", "Y -0.08 4.09 -1.46", "O 0.44 1.98 -2.14", "Y 0.17 -2.22 -1.09", "O 4.06 -0.18 -0.69", "O -1.66 -3.17 -0.33", "O 1.94 -3.21 -0.31", "O 3.57 2.24 -1.99", "O 1.82 5.21 -1.77", "O -1.91 3.02 -0.81", "O -1.80 5.71 -1.66", "Y 3.93 4.37 -1.29", "Y -1.57 1.01 -1.45", "O 1.78 -1.02 -2.28", "O -3.44 0.19 -0.64", "Y 3.66 -2.26 -1.33"]}}, "orbital_levels_from_the_vacuum_eV": {"about": "A thin slab's edges differ from a thick crystal's, and may be those of either face. An empty level within 1.2 eV of the vacuum is left out.", "r²SCAN+rVV10": {"clean_slab_over_the_whole_zone": {"highest_filled": -5.7, "lowest_empty": -2.19}, "free_adsorbate": {"highest_filled": -7.6, "lowest_empty": -3.84}, "with_the_adsorbate_on_the_mesh": {"highest_filled": -5.73, "lowest_empty": -2.18, "shares_of_those_on_the_adsorbate": [0.0, 0.02]}}, "HSE06": {"clean_slab_over_the_whole_zone": {"highest_filled": -6.37, "lowest_empty": -1.99}, "free_adsorbate": {"highest_filled": -8.16, "lowest_empty": -3.49}, "with_the_adsorbate_on_the_mesh": {"highest_filled": -6.4, "lowest_empty": -1.99, "shares_of_those_on_the_adsorbate": [0.0, 0.01]}}}, "runs_below": "They are those on the slab with its adsorbate, and any that ran out of memory. The references' had like inputs, and are left out with their warnings. The first steps were stopped after six on purpose, which the DFT code can call a failure.", "run_times": ["relaxations with a learned potential, and not DFT (135 atoms): 48 s on one shared H100.", "search for poses with the learned potential PET-MAD-S 1.6.0 and D3 (135 atoms): 1,608 s on 16 vCPUs (Intel Xeon).", "r²SCAN+rVV10 first steps from several poses in the DFT code, 4 runs (135 atoms): 295 to 704 s each on 8 vCPUs (AMD EPYC, Intel Xeon).", "r²SCAN+rVV10 relaxation, 6 runs (135 atoms): 116 to 352 s each on 8 vCPUs (AMD EPYC, Intel Xeon).", "r²SCAN+rVV10 single point, 3 runs (135 atoms): 287 to 944 s each on 16 vCPUs (AMD EPYC, Intel Xeon).", "rev-vdW-DF2 and RPBE single points, 2 runs (135 atoms): 69 to 179 s each on 8 vCPUs (AMD EPYC).", "HSE06 single point, 2 runs (135 atoms): 783 to 1,143 s each on 8 vCPUs (AMD EPYC).", "run in the DFT code that needed more memory, 2 runs: 332 to 367 s each on 8 vCPUs (AMD EPYC).", "ωB97M-V single point, 2 runs (135 atoms): 3,577 to 4,378 s each on 16 vCPUs (Intel Xeon)."]}